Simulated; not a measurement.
{"formula": "Sr2RhTaO6", "space_group": "I4/m", "property": "Seebeck coefficient against doping and temperature", "of": {"carriers": "holes"}, "method": {"name": "Boltzmann equation at a constant relaxation time, on r²SCAN's bands with spin–orbit coupling", "program": "The DFT code and BoltzTraP2 26.3.1", "known_error": "In our only tests with gaps over 1 eV in r²SCAN, on three oxides and TiCoSb, whose gaps reach 2.2 eV, it fell short of all 14 measured coefficients, typically by a third."}, "notes": ["BoltzTraP2 interpolated the bands from 425 k-points that symmetry leaves distinct, and misses further points near the edges by about 1 meV.", "Each mass is that of one parabolic band with as many holes and the same conductivity or Seebeck coefficient.", "The values without an axis are for grains of all orientations side by side.", "While one sign of carrier conducts, the coefficient depends on how the relaxation time changes with energy, and not on its length. The second set of values has scattering in proportion to the density of states, which in doped crystals missed measurements by more, nearly always falling short, and sometimes had the wrong sign.", "Doping only moves the Fermi level in the static crystal's bands, which is crude at 10²¹ per cm³. Phonon drag and polarons are left out, and whether the crystal can be so doped or so heated isn't calculated.", "The remaining notes are on the crystal's structure and ground state.", "In our tests on compounds of Rh, Ir, Pd, Pt or Au with oxygen or a halogen, the gap in r²SCAN was typically 30 to 50% narrower than HSE06's, which may itself be too wide."], "caution": "Some of these results are doubtful; see the notes after them.", "structure": {"cell": {"a": 5.593, "c": 8.001}, "sites": [["Sr", "4d", 0, 0.5, 0.25], ["Rh", "2a", 0, 0, 0], ["Ta", "2b", 0, 0, 0.5], ["O", "4e", 0, 0, 0.2534], ["O", "8h", 0.2157, 0.2913, 0]], "relaxed_in": "r²SCAN", "starting_structure": "a calculated one, made by putting other elements into a structure from the Materials Project or the Crystallography Open Database and relaxing it with the learned potential PET-OMat"}, "values": {"net_doping_per_cm3": [1e+18, 1e+19, 1e+20, 1e+21], "seebeck_coefficient_microvolt_per_K": {"300 K": [724, 526, 331, 151], "600 K": [812, 614, 416, 223], "900 K": [835, 658, 460, 264]}, "seebeck_coefficient_with_scattering_by_density_of_states_microvolt_per_K": {"300 K": [616, 419, 235, 109], "600 K": [754, 556, 361, 184], "900 K": [684, 619, 423, 233]}, "seebeck_coefficient_by_axis_microvolt_per_K": {"a": {"300 K": [730, 532, 338, 162], "600 K": [825, 627, 429, 236], "900 K": [835, 669, 471, 274]}, "c": {"300 K": [718, 520, 324, 139], "600 K": [795, 597, 399, 205], "900 K": [834, 641, 443, 247]}}, "conductivity_over_relaxation_time_1e18_per_ohm_m_s": {"300 K": [0.01, 0.1, 1.0, 9.8], "600 K": [0.0093, 0.093, 0.93, 9.0], "900 K": [0.0088, 0.087, 0.87, 8.5]}, "conductivity_over_relaxation_time_by_axis_1e18_per_ohm_m_s": {"a": {"300 K": [0.008, 0.08, 0.79, 7.6], "600 K": [0.0077, 0.077, 0.77, 7.7], "900 K": [0.0078, 0.076, 0.76, 7.6]}, "c": {"300 K": [0.016, 0.16, 1.5, 14], "600 K": [0.013, 0.13, 1.2, 12], "900 K": [0.011, 0.11, 1.1, 10]}}, "undoped_seebeck_coefficient_microvolt_per_K": {"900 K": -647}, "undoped_seebeck_coefficient_with_scattering_by_density_of_states_microvolt_per_K": {"900 K": -854}, "undoped_seebeck_coefficient_by_axis_microvolt_per_K": {"a": {"900 K": -730}, "c": {"900 K": -160}}, "undoped_conductivity_over_relaxation_time_1e18_per_ohm_m_s": {"900 K": 0.0025}, "undoped_conductivity_over_relaxation_time_by_axis_1e18_per_ohm_m_s": {"a": {"900 K": 0.0032}, "c": {"900 K": 0.0011}}, "undoped_carriers_of_each_sign_per_cm3": {"900 K": 4.3e+16}, "fermi_level_below_the_valence_band_top_eV": {"300 K": [-0.14, -0.08, -0.02, 0.06], "600 K": [-0.35, -0.23, -0.11, 0.02], "900 K": [-0.58, -0.4, -0.22, -0.03]}, "conductivity_mass_in_electron_masses": {"300 K": [2.7, 2.7, 2.7, 2.9], "600 K": [3.0, 3.0, 3.0, 3.1], "900 K": [3.2, 3.2, 3.2, 3.3]}, "seebeck_mass_in_electron_masses": {"300 K": [6.0, 6.0, 6.1, 6.1], "600 K": [5.9, 5.9, 5.9, 5.8], "900 K": [5.5, 5.5, 5.5, 5.5]}, "highest_power_factor_over_relaxation_time_1e10_W_per_m_K2_s": {"300 K": 22, "600 K": 45, "900 K": 59}, "doping_at_that_power_factor_per_cm3": {"300 K": 9e+20, "600 K": 1e+21, "900 K": 1e+21}, "seebeck_coefficient_at_that_power_factor_microvolt_per_K": {"300 K": 156, "600 K": 223, "900 K": 264}, "gap_of_these_bands_eV": 1.51}, "ground_state": {"method": "r²SCAN", "program": "dft", "energy_above_hull_meV_per_atom": 0, "magnetic_order": "none"}, "notes_on_the_results": {"notes": ["The undoped crystal's own electrons and holes change the coefficient by 10 μV/K or more up to 10¹⁸ per cm³ at 900 K, and the second set's often at heavier doping and lower temperature too. Those values hang on the gap, and on giving electrons and holes the same relaxation time. r²SCAN usually makes a gap too narrow. HSE06 gives these bands a gap of 2.99 eV.", "The bands have a gap of 1.51 eV, against a gap of 1.56 eV without spin–orbit coupling.", "Within 0.3 eV of their top, the valence bands have maxima at the zone-boundary point k = (0, 0, 1) (one valley), at the zone-boundary point k = (0.5, 0.5, 0) (2 valleys, 0.03 eV lower), at the zone-boundary point k = (0, 0, 1) (one valley, 0.14 eV lower) and at the zone-boundary point k = (0.5, 0.5, 0) (2 valleys, 0.19 eV lower). Here k is in the reciprocal axes of the conventional cell. Valleys with a barrier of under 15 meV between them count as one.", "The undoped values hang on the gap, and the coefficient above all on the assumption that electrons and holes have the same relaxation time. At 900 K they hold only for a perfect crystal, since a real one's defects can outnumber so few carriers. At 900 K the coefficient can be tens of μV/K off, since the sums count no state over 18 kT from the Fermi level. At 300 and 600 K the gap is too wide for the sums to give them.", "The highest power factor is sought among the dopings of 10¹⁷ to 10²¹ per cm³ that give the coefficient the carriers' own sign, and leave the Fermi level within 0.5 eV of the gap. At 600 and 900 K it is still rising at one of those limits."]}, "run_times": {"this_property": ["r²SCAN+SOC single point with band energies, 3 runs (10 atoms, 4×4×4 k-mesh): from 6 s (bands at 48 k-points) to 21 s (bands at 201 k-points) on 16 vCPUs (AMD EPYC), summing to 44 s.", "BoltzTraP2, band interpolation and Boltzmann transport (10 atoms, 5 bands, 425 irreducible k-points): 5 s on 4 vCPUs (Intel Xeon).", "BoltzTraP2, band interpolation and search for valleys (10 atoms, 5 bands, 425 irreducible k-points): 3 s on 4 vCPUs (Intel Xeon).", "Together these used 12 vCPU-minutes."]}}